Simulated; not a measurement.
{"formula": "Y2Pt3InAl4", "space_group": "P-4m2", "property": "orbital make-up of the electronic states", "method": {"name": "r²SCAN, with Löwdin's projections of the states", "program": "our DFT code", "known_error": "In our tests on 61 crystals, our DFT code and VASP agreed within 0.05 eV on a centre and 1 point on a share nine times in ten, but another choice of orbitals often changes a share by 10 to 60% of itself, and typically moves a centre by 0.1 eV, or by 0.3 for an early metal's d and 0.7 for a metal's p."}, "notes": ["Our DFT code projects the states on free atoms' orbitals, made orthogonal by Löwdin's method, and our own script averages over energy, so counts and shares are approximate.", "A shell's centre is the mean energy of the middle 80% of its filled states, over all its element's atoms, and its marks are the means around their 10% and 90% points. Its count includes its share of the bonds, so a formally empty shell has one too.", "Energies are from the Fermi level, and states are counted down to −12 eV, or −17 for Y 4d, In 5s, In 5p and Al 3p. A shell may have gaps between its marks, so its centre is a mean and needn't be a level. Weight in a distant band can pull a mark far out, and the centre too.", "Densities of states are of both spins, and are converged to about 5%, except beside narrow peaks and in dips. Those at the Fermi level are averaged over about 0.1 eV, so beside a steep edge they take in its tail.", "The rest of the states lies in shells that aren't named, such as most elements' outer s, or in no orbital, as between the atoms. Most metals' empty p shells aren't projected on, so their neighbours' counts and shares take in part of that weight.", "The d shell of Y is wide enough to take in part of the neighbours' states, so its weight in the filled states and at the Fermi level can be too high.", "These states are calculated without spin–orbit coupling, which would split In 5p and Pt 5d."], "structure": {"cell": {"a": 4.208, "c": 10.784}, "sites": [["Y", "2g", 0, 0.5, 0.261], ["Pt", "1a", 0, 0, 0], ["Pt", "2g", 0, 0.5, 0.6281], ["In", "1b", 0.5, 0.5, 0], ["Al", "1c", 0.5, 0.5, 0.5], ["Al", "1d", 0, 0, 0.5], ["Al", "2g", 0, 0.5, 0.8512]], "relaxed_in": "r²SCAN", "starting_structure": "a calculated one from the Alexandria database"}, "values": {"filled_shells": {"Y 4d": {"electrons_per_atom": 2.0, "centre_eV": -2.33, "lower_mark_eV": -6.2, "upper_mark_eV": -0.2}, "Pt 5d": {"electrons_per_atom": 9.0, "centre_eV": -3.84, "lower_mark_eV": -5.2, "upper_mark_eV": -2.2}, "In 5s": {"electrons_per_atom": 0.9, "centre_eV": -6.88, "lower_mark_eV": -9.3, "upper_mark_eV": -2.1}, "In 5p": {"electrons_per_atom": 2.3, "centre_eV": -3.69, "lower_mark_eV": -7.3, "upper_mark_eV": -0.7}, "Al 3p": {"electrons_per_atom": 2.2, "centre_eV": -3.33, "lower_mark_eV": -7.2, "upper_mark_eV": -0.4}}, "states_at_the_fermi_level_per_eV_per_atom": 0.51, "mean_states_per_eV_per_atom_in_ranges_from_the_fermi_level": {"−1.5 to 0 eV": 0.51, "−0.3 to 0 eV": 0.56, "0 to 0.3 eV": 0.44, "0 to 1.5 eV": 0.35}, "shares_at_the_fermi_level_percent": {"Al 3p": 35, "Y 4d": 34, "Pt 5d": 15, "In 5p": 5, "the rest": 10}, "states_at_the_fermi_level_per_eV_per_atom_of_its_element": {"Y 4d": 0.87, "Pt 5d": 0.25, "In 5s": 0.023, "In 5p": 0.26, "Al 3p": 0.44}}, "ground_state": {"method": "r²SCAN", "program": "our DFT code", "energy_above_hull_meV_per_atom": 73, "magnetic_order": "none"}, "notes_on_the_results": {"notes": ["Within 1.5 eV of the Fermi level the density of states, per eV and atom and averaged over about 0.1 eV, is highest (0.57) at −0.15 eV. Within 1.5 eV of the Fermi level it is lowest (0.28) at +1.10 eV."]}, "run_times": {"this_property": ["Our DFT code, r²SCAN single point with density of states (10 atoms, 324 k-points, 1,536-point k-mesh for the density of states): 22 s on 16 vCPUs (AMD EPYC)."]}}